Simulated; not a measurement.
{"formula": "LaMn3Sc4O12", "space_group": "Im-3", "property": "band gap and magnetic moments under pressure", "method": {"name": "r²SCAN+U (U = 1.7 eV on Mn), from cells of slightly less and more volume with the shape and atoms relaxed, at 0 K", "program": "dft", "known_error": "In our tests of r²SCAN on nine mostly stiff crystals without moments, the gap's dE/d ln V was on average 1.0 eV from the measured one and its dE/dP 7 meV per GPa, though a soft crystal's error per GPa can be many times that, and those tests say nothing of a magnet's slopes."}, "notes": ["The remaining notes are on the crystal's structure and ground state.", "In our tests on oxides, the gap in r²SCAN with a U missed measured ones by 0.5 eV on average, and was about as often too wide as too narrow.", "r²SCAN+U can choose the wrong magnetic order, or give one to a crystal that really has none."], "values": {"gap_slope_with_pressure_meV_per_GPa": 19.3, "gap_slope_with_log_volume_eV": -3.64, "least_direct_gap_slope_with_log_volume_eV": -3.64, "log_moment_slope_with_log_volume": 0.28, "hydrostatic_bulk_modulus_GPa": 189}, "structure": {"cell": {"a": 7.711}, "sites": [["La", "2a", 0, 0, 0], ["Mn", "6b", 0, 0.5, 0.5], ["Sc", "8c", 0.25, 0.25, 0.25], ["O", "24g", 0, 0.1655, 0.3131]], "relaxed_in": "r²SCAN+U (U = 1.7 eV on Mn)", "starting_structure": "a calculated one from the Alexandria database"}, "ground_state": {"method": "r²SCAN+U", "program": "dft", "energy_above_hull_meV_per_atom": 52, "band_gap_eV": 2.8, "magnetic_order": "antiferromagnetic"}, "notes_on_the_results": {"notes": ["With 2% less and more volume (steps of 0.02 in ln V), and the shape and atoms relaxed, in the same magnetic order, the pressure changes by +3.93 and −3.61 GPa, which is a bulk modulus of 189 GPa.", "The r²SCAN+U gap changes by +72 meV when squeezed and by −74 meV when stretched, so dE/d ln V is −3.64 eV and dE/dP is 19.3 meV per GPa.", "The gap stays direct, so the least direct gap has nearly the same slope.", "The integral of the spin density's size, which is 0.64 μB per atom, changes by −0.56% when squeezed and by +0.58% when stretched, so d ln m/d ln V is 0.28."]}, "run_times": {"this_property": ["r²SCAN+U relaxation in a fixed cell, 3 runs (40 atoms, 5×5×5 k-mesh, spin-polarised): from 31 s to 71 s (both of those: 4 steps) on 16 vCPUs, summing to 2.6 min.", "r²SCAN+U single point with band energies, 3 runs (40 atoms, 5×5×5 k-mesh, bands at 19 k-points, spin-polarised): 24 to 26 s each on 16 vCPUs (AMD EPYC), summing to 75 s.", "Together these used 62 vCPU-minutes."]}}